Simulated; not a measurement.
{"material": "amorphous Si₈₇Al₁₃ oxynitride with 61% N", "nominal_atomic_percent": {"Al": 5.24, "N": 36.43, "O": 23.29, "Si": 35.04}, "how_its_cells_were_made": "The learned potential PET-MAD-S 1.6 cooled 6 melts of about 103 atoms (starting temperature 3700 to 4200 K) at 82 to 92 K/ps, with its pressure corrected to DFT's, to 45% of their starting temperature, and then to 300 K in a few ps. VASP, in r²SCAN+rVV10 without spin, then relaxed each glass's atoms and volume at 0 K. Springs kept the hot anions from pairing. So fast a quench leaves more disorder than a real glass has, and the composition may really crystallise or unmix.", "cell": "Number 6 of 6. One cell's values scatter about the glass's.", "atoms_in_the_cell": {"Al": 5, "N": 37, "O": 24, "Si": 36}, "structure": {"method": "A learned potential's quench, last relaxed in r²SCAN+rVV10 by our DFT code.", "cubic_cell_side_angstrom": 10.613, "positions_angstrom": {"Al": [[10.26, 7.65, 4.36], [2.51, 7.93, 7.82], [4.86, 1.45, 9.99], [1.79, 6.76, 2.26], [7.64, 2.68, 9.24]], "N": [[4.48, 5.34, 9.76], [2.87, 7.63, 9.71], [9.96, 2.9, 5.6], [9.43, 10.23, 6.56], [7.34, 9.56, 4.75], [5.86, 2.71, 9.21], [5.34, 5.59, 5.11], [7.55, 1.59, 5.49], [2.53, 5.53, 1.03], [2.91, 8.35, 1.97], [3.65, 3.8, 7.71], [6.21, 5.21, 8.01], [7.88, 4.65, 5.77], [9.53, 0.72, 3.87], [9.47, 3.39, 2.88], [0.68, 7.77, 7.61], [10.22, 5.16, 7.09], [5.22, 2.37, 3.62], [3.47, 4.38, 3.53], [5.54, 3.28, 5.88], [8.63, 2.77, 0.2], [9.59, 5.46, 1.44], [9.18, 7.49, 5.95], [5.05, 0.25, 5.69], [2.59, 10.27, 4.44], [2.11, 10.04, 10.36], [3.17, 1.51, 9.13], [1.83, 4.35, 5.83], [2.98, 9.7, 7.42], [2.96, 1.29, 1.96], [6.84, 10.02, 7.61], [1.84, 5.47, 8.61], [9.36, 8.73, 3.17], [3.4, 6.66, 6.76], [1.36, 7.6, 3.9], [0.92, 0.01, 2.27], [1.32, 2.35, 3.89]], "O": [[0.5, 1.54, 0.15], [5.42, 1.13, 0.99], [7.19, 7.05, 2.9], [7.05, 9.42, 2.05], [0.71, 7.54, 0.89], [8.83, 0.85, 9.19], [7.1, 9.79, 10.14], [8.81, 8.02, 0.52], [4.74, 10.23, 9.43], [7.18, 4.49, 1.87], [2.83, 1.56, 6.38], [1.06, 2.77, 7.83], [4.0, 7.97, 4.35], [6.78, 6.37, 0.15], [5.73, 7.82, 8.93], [5.02, 5.87, 2.08], [8.38, 2.93, 7.75], [9.67, 5.87, 4.25], [9.1, 8.87, 8.55], [4.39, 3.42, 1.23], [5.62, 8.09, 6.23], [9.96, 6.27, 9.54], [1.09, 4.95, 3.16], [9.14, 10.61, 1.06]], "Si": [[5.83, 1.74, 5.16], [1.73, 0.66, 0.88], [8.34, 3.0, 6.16], [10.2, 2.3, 4.02], [6.06, 9.37, 8.98], [8.63, 3.91, 1.45], [5.01, 4.07, 8.69], [3.08, 10.44, 8.96], [7.98, 9.36, 0.76], [1.99, 3.95, 4.18], [10.11, 4.95, 2.97], [6.58, 6.01, 1.76], [3.81, 4.8, 1.84], [4.54, 7.05, 5.55], [9.14, 5.79, 5.91], [0.43, 3.71, 6.65], [6.29, 4.82, 6.34], [8.52, 0.18, 5.16], [6.17, 9.59, 6.02], [4.89, 3.99, 4.43], [3.33, 0.06, 5.99], [8.5, 10.28, 8.02], [2.31, 8.48, 0.42], [2.68, 8.64, 3.65], [2.02, 0.86, 3.34], [2.76, 5.15, 7.13], [2.68, 2.4, 7.79], [9.9, 6.83, 0.43], [7.64, 8.59, 3.34], [9.98, 10.22, 2.68], [0.34, 6.21, 8.25], [2.88, 5.94, 9.99], [9.54, 1.35, 10.61], [9.87, 8.53, 7.11], [5.86, 6.28, 9.38], [4.56, 1.99, 2.04]]}}, "density": {"method": "The volume that VASP's r²SCAN+rVV10 gave after the learned potential's quench.", "known_error": "It was 4% from the measured density (root mean square) in 45 oxide glasses and dense films.", "g_per_cm3": 2.85}, "thermal_conductivity": {"method": "Calculated by the harmonic theory of Allen and Feldman, in r²SCAN+rVV10 without spin, by our plane-wave PAW DFT code. That relaxed the cell's atoms again at its volume, to 0.003 eV/Å, and found its force constants by perturbation theory, at 500 eV and Γ. They were interpolated to 4×4×4 wavevectors, with the long-ranged forces of the Born charges. A mode's diffusivity sums its couplings to the others by the heat flux, and we gave that sum's delta function a Gaussian's standard deviation of 1.7 meV, which is four spacings of the lower half of the modes. The modes have Bose–Einstein statistics, and the structure is frozen at every temperature. Anharmonicity, the long free paths of sound waves, any electrons' heat and a film's interfaces are left out.", "known_error": "It usually reads low, and it failed its check on films. For about 55 bulk oxide glasses at room temperature, it gave a median 0.8 of the measured value, and 0.65 to 1.1 for eight in ten. About a quarter of those were measured as diffusivities, which we multiplied by our own heat capacities. For 19 oxide and nitride films the median was 0.8 too, but that range was 0.5 to 1.6, and it predicted the changes between one laboratory's films no better than assuming none. In–Zn and In–Ga–Zn oxides read 0.45 to 0.75, and no oxide of Hf or Zr could be checked. Other temperatures are nearly unchecked, and the cold values can be much lower still, as Si₃N₄'s was at 100 K.", "cautions": ["Some of these results are doubtful; see the notes after them."], "at_300_k_w_per_m_k": 1.3, "along_x_y_and_z_at_300_k_w_per_m_k": [1.19, 1.42, 1.3], "by_temperature_w_per_m_k": {"100 K": 0.498, "150 K": 0.791, "200 K": 1.01, "250 K": 1.18, "300 K": 1.3, "400 K": 1.47, "500 K": 1.57, "600 K": 1.64}, "notes_on_the_results": {"cautions": ["In this cell, halving or doubling the Gaussian changes the value at 100 K by 16%."]}}, "dielectric_response": {"method": "Perturbation theory in r²SCAN+rVV10 by our DFT code, on a shifted 2×2×2 mesh, with the ions' part from the harmonic modes at Γ. One soft mode can dominate that part in a cell.", "known_error": "These weren't themselves checked against measurements. In 356 oxide cells both constants were a median 2% above those of a method in VASP, whose static constant erred by about 25% against measured oxides. That one was 1.6 to 1.8 times too high for five of nine films with much La or Zr, and only 0.4 to 0.6 of the four highest measured constants, those of Nb₂O₅, SrTa₂O₆, LaLuO₃ and a bismuth borate.", "electronic_dielectric_constant": 3.34, "static_dielectric_constant": 6.88, "mean_born_charges_e": {"Al": 2.67, "N": -2.28, "O": -1.93, "Si": 3.26}}, "run_times": ["r²SCAN+rVV10 relaxation, perturbation theory with a field and Allen–Feldman sums in our DFT code (102 atoms): 394 s on 16 vCPUs (AMD EPYC)."]}